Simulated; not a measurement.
{"formula": "SrCuInS3", "space_group": "P2_1/m", "property": "point defect", "of": {"defect": "Ho on Sr's site"}, "method": {"name": "r²SCAN supercell at one k-point, searched from several starting structures in PBEsol, corrected for its size, and set against HSE06's band edges, with the 4f electrons of Ho held in the core, as many as Ho³⁺ has", "program": "VASP 6.6.1, with our DFT code for the band edges and the permittivity, and pydefect 0.10.1 for the correction", "known_error": "This sort of defect wasn't checked systematically, but donors' levels deeper than 0.1 eV were 0.4 eV from measured ones on average, and anion vacancies' 0.6 eV; any level at which the 4f shell of Ho gains or loses an electron is missing, and so is any charge that needs one; formation energies were 0.5 eV off for Schottky and Frenkel pairs, nearly all in halides, and a like calculation of neutral oxygen vacancies was 0.8 eV off."}, "notes": ["Charges from +1 to −3 were calculated, in a supercell of 48 atoms whose images lie 10.2 Å apart. There, at one mean-value k-point, away from Γ, VASP relaxed 19 defect structures with PBEsol, and then, with r²SCAN, the best at each charge that the defect held. A relaxation stops, often at its first step in the second functional, once it is predicted to gain under 4 meV more in the first or 8 meV in the second, and that gain is counted. One that runs out of steps may have up to 50 meV left. The size correction (after Kumagai and Oba) uses a static permittivity of 12 to 21 by axis.", "The 4f electrons of Ho are held in the core, so any band edge, level or trapping that they would bring is left out.", "Only the nearest neighbours are listed, so longer bonds may be left out.", "The remaining notes are on the crystal's structure and ground state.", "r²SCAN puts Cu's and Ag's filled d levels too high, so such a compound's gap is typically 0.6 to 1.1 eV too narrow, and can close."], "caution": "Some of these results are doubtful; see the notes after them.", "structure": {"cell": {"a": 8.117, "b": 3.914, "c": 8.478, "beta": 104.28}, "sites": [["Sr", "2e", 0.1881, 0.25, 0.2435], ["Cu", "2e", 0.0696, 0.25, 0.5795], ["In", "2e", 0.667, 0.25, 0.1561], ["S", "2e", 0.1117, 0.25, 0.8631], ["S", "2e", 0.56, 0.25, 0.8422], ["S", "2e", 0.7754, 0.25, 0.4702]], "relaxed_in": "r²SCAN", "starting_structure": "a calculated one from the Open Quantum Materials Database"}, "values": {"host_band_gap_eV": 1.67, "stable_charges": [1, 0], "further_charges_may_be_stable": true, "transition_levels": [{"charges": "+1/0", "above_valence_band_eV": null, "below_conduction_band_eV": null}], "formation_energy_with_fermi_level_at_valence_band_top_eV": {"+1": 0.29, "0": null, "-1": 3.43, "-3": 6.77}, "formation_energy_with_fermi_level_in_mid_gap_eV": 1.13, "growth_for_these_energies": {"favours_the_defect": "most", "chemical_potentials_from_elements_at_0_K_eV": {"Ho": -4.83, "Sr": -3.93}, "in_equilibrium_with": ["the phases into which the crystal would decompose, in its place", "elemental Cu", "solid SrS from the Materials Project", "solid CuInS₂ from the Materials Project", "solid SrIn₂S₄ from the Materials Project", "solid SrHoCuS₃ (structure by analogy)"]}, "unpaired_electrons_outside_4f_shells": {"+1": 0, "0": 1}}, "ground_state": {"method": "r²SCAN", "program": "our DFT code", "energy_above_hull_meV_per_atom": 48, "magnetic_order": "none"}, "notes_on_the_results": {"notes": ["Aligned by the mean electrostatic potential, HSE06's valence-band top lies 0.66 eV below r²SCAN's, and its conduction-band bottom 0.01 eV above r²SCAN's, whose gap is 1.00 eV with the supercell's settings. Unless it is said below, a deep level stays put while those edges move, so its depth changes by that edge's shift.", "It isn't known whether the defect can turn negative.", "At a charge of +1, it has 7 S at 2.79 to 3.06 Å and 3 Cu at 3.09 to 3.36 Å, where Sr had 7 S at 3.05 to 3.13 Å and 3 Cu at 3.22 to 3.46 Å. At a charge of 0 the defect has the localised electron. 41% of its orbital is on one In, with 15% in all on two S and 6% on one Ho nearby. The In's 6 bonds to S, of 2.58 to 2.70 Å, lengthen by between 0.07 and 0.15 Å.", "At a charge of −1 it or the atoms near it can rearrange, but the best such structure that was found misses being stable by 0.02 eV where it comes nearest: it has 7 S at 2.70 to 3.12 Å and 3 Cu at 3.10 to 3.44 Å, where Sr had 7 S at 3.05 to 3.13 Å and 3 Cu at 3.22 to 3.46 Å.", "These energies put the crystal 48 meV per atom above its competing phases of other formulas, so it is taken as level with them, which narrows the chemical potentials' range or fixes them.", "The following capture's numbers are only for information, and aren't settled, since the energy of one of its two charges isn't. At a charge of 0 the defect can capture a hole from the valence-band top, which frees 1.45 eV. The atoms then move, by 2.3 amu^½ Å in mass-weighted distance, and give 0.47 eV to phonons, so the emission peaks at 0.98 eV. Of that relaxation, 0.14 eV is the correction for the cell's size, mostly for the ions' polarisation beyond it. The motion and its forces are only those within the cell. By the forces that set off that motion, the phonons' mean energy is 30 meV, and so the Huang–Rhys factor is 16. That makes the band 0.28 eV wide at half its height in the cold, and 0.38 eV at 300 K. The two states' parabolas cross 0.52 eV up, which is the classical barrier to capture without light. Any error in HSE06's gap passes into these energies.", "At a charge of 0 the electron is loosely trapped. In our tests such ones came out up to 1.1 eV deeper than in HSE06, so that charge's energy and levels aren't settled.", "These numbers aren't settled, and are only for information. With the Fermi level at the valence-band top, the formation energy came out at 1.74 eV at a charge of 0. A localised carrier's energy is from an orbital of the distorted cell without it, and moves with its band edge from r²SCAN to HSE06. Counted from the valence-band top, the runs put the level (+1/0) at 1.45 eV."]}, "run_times": {"this_property": ["Our DFT code, r²SCAN single point (12 atoms, 36 k-points): 11 s on 4 vCPUs (Intel Xeon).", "Our DFT code, HSE06 single point with band energies (12 atoms, 70 k-points, bands at 1 k-point): 97 s on 16 vCPUs (AMD EPYC).", "Our DFT code, r²SCAN single point with band energies (12 atoms, 72 k-points, bands at 4 k-points): 20 s on 4 vCPUs (Intel Xeon).", "Our DFT code, r²SCAN DFPT Γ-point phonons, permittivity and Born charges with their ground state (12 atoms, 80 k-points, further k-points of its own for the field's response): 91 s on 16 vCPUs (Intel Xeon).", "pydefect, finite-size charge corrections, 25 runs: 2 to 3 s each on 4 vCPUs (Intel Xeon), summing to 55 s.", "Its runs, timed or not, include those on the perfect crystal, and any on an element, but not those behind its hull of competing phases."]}}